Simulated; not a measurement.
{"formula": "CaAu2F8", "space_group": "I422", "property": "Seebeck coefficient against doping and temperature", "of": {"carriers": "holes"}, "method": {"name": "Boltzmann equation at a constant relaxation time, on r²SCAN's bands with spin–orbit coupling", "program": "The DFT code and BoltzTraP2 26.3.1", "known_error": "In our only tests with gaps over 1 eV in r²SCAN, on three oxides and TiCoSb, whose gaps reach 2.2 eV, it fell short of all 14 measured coefficients, typically by a third."}, "notes": ["BoltzTraP2 interpolated the bands from 110 k-points that symmetry leaves distinct, and misses further points near the edges by about 1 meV.", "Each mass is that of one parabolic band with as many holes and the same conductivity or Seebeck coefficient.", "The values without an axis are for grains of all orientations side by side.", "While one sign of carrier conducts, the coefficient depends on how the relaxation time changes with energy, and not on its length. The second set of values has scattering in proportion to the density of states, which in doped crystals missed measurements by more, nearly always falling short, and sometimes had the wrong sign.", "Doping only moves the Fermi level in the static crystal's bands, which is crude at 10²¹ per cm³. Phonon drag and polarons are left out, and whether the crystal can be so doped or so heated isn't calculated.", "The remaining notes are on the crystal's structure and ground state.", "In our tests on compounds of Rh, Ir, Pd, Pt or Au with oxygen or a halogen, the gap in r²SCAN was typically 30 to 50% narrower than HSE06's, which may itself be too wide."], "caution": "Some of these results are doubtful; see the notes after them.", "structure": {"cell": {"a": 5.62, "c": 10.505}, "sites": [["Ca", "2a", 0, 0, 0], ["Au", "4d", 0, 0.5, 0.25], ["F", "16k", 0.1642, 0.3173, 0.8793]], "relaxed_in": "r²SCAN", "starting_structure": "a calculated one, made by putting other elements into a structure from the Materials Project or the Crystallography Open Database and relaxing it with the learned potential PET-OMat"}, "values": {"net_doping_per_cm3": [1e+18, 1e+19, 1e+20, 1e+21], "seebeck_coefficient_microvolt_per_K": {"300 K": [766, 568, 372, 190], "600 K": [844, 646, 448, 251], "900 K": [868, 670, 471, 272]}, "seebeck_coefficient_with_scattering_by_density_of_states_microvolt_per_K": {"300 K": [680, 482, 288, 123], "600 K": [804, 606, 409, 221], "900 K": [849, 651, 452, 257]}, "seebeck_coefficient_by_axis_microvolt_per_K": {"a": {"300 K": [780, 582, 386, 204], "600 K": [855, 657, 459, 261], "900 K": [875, 677, 478, 279]}, "c": {"300 K": [726, 528, 330, 138], "600 K": [790, 592, 394, 195], "900 K": [820, 622, 423, 224]}}, "conductivity_over_relaxation_time_1e18_per_ohm_m_s": {"300 K": [0.0061, 0.061, 0.6, 5.4], "600 K": [0.0044, 0.044, 0.44, 4.2], "900 K": [0.0036, 0.036, 0.36, 3.5]}, "conductivity_over_relaxation_time_by_axis_1e18_per_ohm_m_s": {"a": {"300 K": [0.0068, 0.068, 0.68, 6.3], "600 K": [0.0055, 0.055, 0.55, 5.3], "900 K": [0.0047, 0.047, 0.47, 4.6]}, "c": {"300 K": [0.0046, 0.046, 0.45, 3.6], "600 K": [0.0022, 0.022, 0.22, 2.0], "900 K": [0.0014, 0.014, 0.14, 1.3]}}, "fermi_level_below_the_valence_band_top_eV": {"300 K": [-0.16, -0.1, -0.04, 0.02], "600 K": [-0.39, -0.27, -0.16, -0.03], "900 K": [-0.64, -0.46, -0.28, -0.1]}, "conductivity_mass_in_electron_masses": {"300 K": [4.6, 4.6, 4.7, 5.2], "600 K": [6.4, 6.4, 6.4, 6.7], "900 K": [7.8, 7.8, 7.8, 8.1]}, "seebeck_mass_in_electron_masses": {"300 K": [8.3, 8.3, 8.3, 8.8], "600 K": [7.6, 7.6, 7.5, 7.4], "900 K": [6.1, 6.1, 6.0, 5.8]}, "highest_power_factor_over_relaxation_time_1e10_W_per_m_K2_s": {"300 K": 19, "600 K": 27, "900 K": 26}, "doping_at_that_power_factor_per_cm3": {"300 K": 1e+21, "600 K": 1e+21, "900 K": 1e+21}, "seebeck_coefficient_at_that_power_factor_microvolt_per_K": {"300 K": 190, "600 K": 251, "900 K": 272}, "gap_of_these_bands_eV": 2.48}, "ground_state": {"method": "r²SCAN", "program": "dft", "energy_above_hull_meV_per_atom": 15, "magnetic_order": "none"}, "notes_on_the_results": {"notes": ["The bands have a gap of 2.48 eV, against a gap of 2.54 eV without spin–orbit coupling.", "Within 0.3 eV of their top, the valence bands have maxima at the zone-boundary point k = (0.5, 0.5, 0) (2 valleys), at the zone-boundary point k = (0, 0, 1) (one valley, 0.01 eV lower), at Γ (one valley, 0.04 eV lower), at a point near k = (0, 0, 0.39) (2 valleys, in one spin–orbit branch, 0.09 eV lower) and further off at other points. Here k is in the reciprocal axes of the conventional cell. Valleys with a barrier of under 15 meV between them count as one. Where the coupling parts the spins, a valley that is named for a point may lie beside it.", "The highest power factor is sought among the dopings of 10¹⁷ to 10²¹ per cm³ that give the coefficient the carriers' own sign, and leave the Fermi level within 0.5 eV of the gap. At 300, 600 and 900 K it is still rising at one of those limits.", "The remaining notes are on the crystal's structure and ground state.", "The crystal lies 15 meV per atom above another structure of this formula, one built by analogy with a form of CdAu₂F₈, in space group P4/mcc."]}, "run_times": {"this_property": ["r²SCAN+SOC single point with band energies, 2 runs (11 atoms, 75 k-points): 10 s (bands at 30 k-points) and 45 s (bands at 112 k-points) on 16 vCPUs (Intel Xeon).", "BoltzTraP2, band interpolation and Boltzmann transport (11 atoms, 16 bands, 110 irreducible k-points): 8 s on 4 vCPUs (Intel Xeon).", "BoltzTraP2, band interpolation and search for valleys (11 atoms, 16 bands, 110 irreducible k-points): 2 s on 4 vCPUs (Intel Xeon).", "Together these used 15 vCPU-minutes."]}}